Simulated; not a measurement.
{"formula": "SrTa2O6", "space_group": "Pnma", "property": "Seebeck coefficient against doping and temperature", "of": {"carriers": "holes"}, "method": {"name": "Boltzmann equation at a constant relaxation time, on r²SCAN's bands with spin–orbit coupling", "program": "The DFT code and BoltzTraP2 26.3.1", "known_error": "In our only tests with gaps over 1 eV in r²SCAN, on three oxides and TiCoSb, whose gaps reach 2.2 eV, it fell short of all 14 measured coefficients, typically by a third. Our checks add no k-points between the lines that a note describes, so a value can occasionally be off by several times what they show, above all where many bands cross near an edge, as in a supercell."}, "notes": ["Each mass is that of one parabolic band with as many holes and the same conductivity or Seebeck coefficient.", "The values without an axis are for grains of all orientations side by side.", "While one sign of carrier conducts, the coefficient depends on how the relaxation time changes with energy, and not on its length. The second set of values has scattering in proportion to the density of states, which in doped crystals missed measurements by more, nearly always falling short, and sometimes had the wrong sign.", "Doping only moves the Fermi level in the static crystal's bands, which is crude at 10²¹ per cm³. Phonon drag and polarons are left out, and whether the crystal can be so doped or so heated isn't calculated.", "The remaining notes are on the crystal's structure and ground state.", "In a wide-gap oxide of Ti, V, Nb, Ta, Mo or W, the gap in r²SCAN is typically 0 to 15% below the measured edge of absorption, by our tests."], "caution": "Some of these results are doubtful; see the notes after them.", "values": {"net_doping_per_cm3": [1e+18, 1e+19, 1e+20, 1e+21], "seebeck_coefficient_microvolt_per_K": {"300 K": [774, 576, 379, 186], "600 K": [828, 629, 431, 232], "900 K": [866, 667, 469, 271]}, "seebeck_coefficient_with_scattering_by_density_of_states_microvolt_per_K": {"300 K": [718, 520, 325, 150], "600 K": [802, 604, 406, 211], "900 K": [844, 646, 448, 251]}, "seebeck_coefficient_by_axis_microvolt_per_K": {"a": {"300 K": [743, 545, 348, 158], "600 K": [829, 630, 432, 238], "900 K": [873, 674, 476, 280]}, "b": {"300 K": [801, 603, 404, 206], "600 K": [832, 633, 434, 233], "900 K": [867, 668, 470, 271]}, "c": {"300 K": [748, 550, 353, 165], "600 K": [811, 612, 414, 216], "900 K": [846, 648, 449, 251]}}, "conductivity_over_relaxation_time_1e18_per_ohm_m_s": {"300 K": [0.0037, 0.037, 0.36, 3.5], "600 K": [0.0027, 0.027, 0.27, 2.5], "900 K": [0.0021, 0.021, 0.21, 2.0]}, "conductivity_over_relaxation_time_by_axis_1e18_per_ohm_m_s": {"a": {"300 K": [0.0033, 0.033, 0.33, 2.8], "600 K": [0.0021, 0.021, 0.21, 2.0], "900 K": [0.0017, 0.017, 0.17, 1.6]}, "b": {"300 K": [0.0058, 0.058, 0.58, 6.0], "600 K": [0.0047, 0.047, 0.47, 4.5], "900 K": [0.0037, 0.037, 0.37, 3.6]}, "c": {"300 K": [0.0019, 0.019, 0.19, 1.6], "600 K": [0.0012, 0.012, 0.12, 1.1], "900 K": [0.00085, 0.0085, 0.085, 0.8]}}, "fermi_level_below_the_valence_band_top_eV": {"300 K": [-0.17, -0.11, -0.05, 0.02], "600 K": [-0.4, -0.28, -0.16, -0.03], "900 K": [-0.64, -0.46, -0.28, -0.1]}, "conductivity_mass_in_electron_masses": {"300 K": [7.7, 7.7, 7.8, 8.1], "600 K": [11, 11, 11, 11], "900 K": [13, 13, 13, 14]}, "seebeck_mass_in_electron_masses": {"300 K": [8.8, 8.8, 8.8, 8.5], "600 K": [6.7, 6.7, 6.6, 6.3], "900 K": [5.9, 5.9, 5.9, 5.8]}, "highest_power_factor_over_relaxation_time_1e10_W_per_m_K2_s": {"300 K": 12, "600 K": 14, "900 K": 15}, "doping_at_that_power_factor_per_cm3": {"300 K": 1e+21, "600 K": 1e+21, "900 K": 1e+21}, "seebeck_coefficient_at_that_power_factor_microvolt_per_K": {"300 K": 186, "600 K": 232, "900 K": 271}, "gap_of_these_bands_eV": 3.8}, "structure": {"cell": {"a": 11.044, "b": 7.638, "c": 5.625}, "sites": [["Sr", "4c", 0.0394, 0.25, 0.0378], ["Ta", "8d", 0.1426, 0.5043, 0.5354], ["O", "4c", 0.1461, 0.25, 0.4695], ["O", "4c", 0.3702, 0.25, 0.1384], ["O", "8d", 0.0242, 0.5337, 0.2819], ["O", "8d", 0.2134, 0.0489, 0.859]], "relaxed_in": "r²SCAN", "starting_structure": "a measured one from the Crystallography Open Database"}, "ground_state": {"method": "r²SCAN", "program": "dft", "energy_above_hull_meV_per_atom": 0, "magnetic_order": "none"}, "notes_on_the_results": {"notes": ["The holes are so heavy that they may hop rather than move in bands, which the calculation assumes.", "The bands have a gap of 3.80 eV, against a gap of 3.83 eV without spin–orbit coupling.", "Within 0.3 eV of their top, the valence bands have maxima at Γ (one valley), at a point near k = (0, 0.19, 0.29) (2 valleys, 0.06 eV lower), at the zone-boundary point k = (0.5, 0, 0) (one valley, 0.06 eV lower), at a point near k = (0.5, 0.29, 0.47) (2 valleys, 0.13 eV lower) and further off at other points. Here k is in the reciprocal axes of the conventional cell. Valleys with a barrier of under 15 meV between them count as one. Where two bands cross, the interpolation can make the crossing look like a valley.", "The sums count the calculated bands' states within 1.2 eV of the band edges, with BoltzTraP2's limit on the Fermi function's argument (fd._FD_XMAX) set to 60. For the second set, our script finds the mean squared velocity at each energy in bins of 0.005 meV, on up to eight randomly shifted k-meshes.", "BoltzTraP2 interpolated the bands from 268 k-points that symmetry leaves distinct, and misses further points near the edges by about 1 meV. The crystal's lattice planes lie up to 11.0 Å apart, so each k-point near a band edge was put on a line of 12 across the zone, at right angles to those planes. As a check, the sums were repeated with lines of half as many, and with a Fourier series that is smoother from one line to the next, each time with other random shifts. That changes the given tables of Seebeck coefficients and conductivities by 4% or less, with a coefficient's size taken as at least 86 μV/K and at most 500.", "The highest power factor is sought among the dopings of 10¹⁷ to 10²¹ per cm³ that give the coefficient the carriers' own sign, and leave the Fermi level within 0.5 eV of the gap. At 300, 600 and 900 K it is still rising at one of those limits."]}, "run_times": {"this_property": ["r²SCAN+SOC single point with band energies, 5 runs (36 atoms, 24 k-points): from 42 s (bands at 24 k-points) to 5.8 min (bands at 83 k-points) on 16 vCPUs, summing to 13 min.", "BoltzTraP2, band interpolation and Boltzmann transport, 3 runs (36 atoms, 34 bands): from 20 s to 32 s (both of those: 268 irreducible k-points) on 4 vCPUs (Intel Xeon), summing to 78 s.", "BoltzTraP2, band interpolation and search for valleys (36 atoms, 34 bands, 107 irreducible k-points): 2 s on 4 vCPUs (Intel Xeon).", "Together these used 3.5 vCPU-hours."]}}